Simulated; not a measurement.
{"formula": "ScPO4", "space_group": "Cmcm", "property": "orbital make-up of the electronic states", "method": {"name": "r²SCAN, with Löwdin's projections of the states", "program": "our DFT code", "known_error": "In our tests on 61 crystals, our DFT code and VASP agreed within 0.05 eV on a centre and 1 point on a share nine times in ten, but another choice of orbitals often changes a share by 10 to 60% of itself, and typically moves a centre by 0.1 eV, or by 0.3 for an early metal's d and 0.7 for a metal's p."}, "notes": ["Our DFT code projects the states on free atoms' orbitals, made orthogonal by Löwdin's method, and our own script averages over energy, so counts and shares are approximate.", "A shell's centre is the mean energy of the middle 80% of its filled states, over all its element's atoms, and its marks are the means around their 10% and 90% points. Its count includes its share of the bonds, so a formally empty shell has one too.", "What a shell has below the lowest energy that is counted, as in the 2s bands of N, O and F, is left out, so its count can be short.", "Energies are from the valence-band top, and states are counted down to −12 eV. A shell may have gaps between its marks, so its centre is a mean and needn't be a level. Weight in a distant band can pull a mark far out, and the centre too.", "The shares of the highest filled and the lowest empty state are means over any states that are degenerate with them. Those within 0.3 eV can differ, since a flatter band nearby can outweigh that state.", "The rest of the states lies in shells that aren't named, such as most elements' outer s, or in no orbital, as between the atoms. Most metals' empty p shells aren't projected on, so their neighbours' counts and shares take in part of that weight.", "The d shell of Sc is wide enough to take in part of the neighbours' states, so its weight in the filled states can be too high.", "The remaining notes are on the crystal's structure and ground state.", "The gap in r²SCAN is typically 20 to 30% too narrow, by our tests."], "structure": {"cell": {"a": 5.293, "b": 8, "c": 6.678}, "sites": [["Sc", "4a", 0, 0, 0], ["P", "4c", 0, 0.3526, 0.25], ["O", "8f", 0, 0.2487, 0.0604], ["O", "8g", 0.241, 0.4661, 0.25]], "relaxed_in": "r²SCAN", "starting_structure": "a calculated one from the Open Quantum Materials Database"}, "values": {"filled_shells": {"Sc 3d": {"electrons_per_atom": 1.1, "centre_eV": -3.46, "lower_mark_eV": -6.5, "upper_mark_eV": -0.9}, "P 3p": {"electrons_per_atom": 1.0, "centre_eV": -5.11, "lower_mark_eV": -5.8, "upper_mark_eV": -2.8}, "O 2p": {"electrons_per_atom": 5.0, "centre_eV": -2.82, "lower_mark_eV": -6.1, "upper_mark_eV": -0.6}}, "shares_within_0.3_eV_of_the_valence_band_top_percent": {"O 2p": 96, "Sc 3d": 2, "the rest": 2}, "shares_within_0.3_eV_of_the_conduction_band_bottom_percent": {"Sc 3d": 91, "O 2p": 3, "P 3p": 1, "the rest": 6}, "shares_of_the_highest_filled_state_percent": {"O 2p": 98, "P 3p": 1, "the rest": 1}, "shares_of_the_lowest_empty_state_percent": {"Sc 3d": 91, "O 2p": 2, "the rest": 7}}, "ground_state": {"method": "r²SCAN", "program": "our DFT code", "energy_above_hull_meV_per_atom": 61, "magnetic_order": "none"}, "notes_on_the_results": {"notes": ["The remaining notes are on the crystal's structure and ground state.", "The crystal lies 61 meV per atom above another structure of this formula, a measured one (COD 9001949) in space group I4_1/amd."]}, "run_times": {"this_property": ["Our DFT code, r²SCAN single point with density of states (12 atoms, 144 k-points, 1,521-point k-mesh for the density of states): 11 s on 16 vCPUs (AMD EPYC)."]}}